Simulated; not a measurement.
{"series": "Al(acac)Cl* → Al(acac)* + Cl* (acac is acetylacetonate, C5H7O2), on the clean faces of conductors", "what_changes": "the face", "about": "These values are gathered from the members' own records, and the series may have further members that aren't given here. A pair of members is compared in the methods that have both. The methods disagree on it if two put it in opposite orders, each by more than any stated margin, and it's otherwise too close to tell if one is within that margin. Signs are counted likewise. A percentage is null where the mean size is within the margin. Agreement between methods doesn't show that they're right.", "quantities": [{"quantity": "the reaction's energy, in eV", "methods_and_checks": ["Plane-wave PAW DFT. rev-vdW-DF2 made the structures and vibrations, from starts that learned potentials proposed, and r²SCAN+rVV10, optB88-vdW and RPBE are single points on those structures. optB88-vdW is close kin to rev-vdW-DF2, so their agreement shows little, and RPBE has no dispersion, so it binds large fragments too weakly. A star marks what is adsorbed. Each fragment is alone in its cell on a clean face, where a film that grows is crowded and rough. Energies are electronic, with no zero-point energy unless they say so. Against 9 binding energies of H, O and small molecules on Ru, Rh and Ir, derived from measurements, the mean absolute error was 0.33 eV (29% of the mean size) in rev-vdW-DF2, 0.49 (43%) in r²SCAN+rVV10, 0.33 (29%) in optB88-vdW and 0.29 (25%) in RPBE. In rev-vdW-DF2, all of them were too strong. RPBE's error is mostly that of NH₃ and two alkanes, which it binds too weakly or not at all. In rev-vdW-DF2, 7 differences between them of over 0.2 eV (0.61 on average) were 25% off, and 100% had the right sign. So rev-vdW-DF2 missed our pass mark (0.2 eV and 25%, with differences under 50% off and 85% right in sign). Trends between faces are barely tested. No measured case had a halogen, a precursor or a large ligand, or was on Mo or a compound. In all 26 whole reactions that were checked against tabulated enthalpies (of metal halides, carbonyls and RuO₄), all four methods put the way from the gaseous precursor to the film too far uphill, by a mean 1.6 to 1.9 eV a molecule (47% to 57% of the mean size). Their spread doesn't show this error, and how it's shared among the steps is unknown."], "members": [{"member": "Al₃Sc(111)", "rev-vdW-DF2": 0.15, "r²SCAN+rVV10": 0.17, "optB88-vdW": 0.18, "RPBE": -0.11}, {"member": "CoAl(110)", "note": "Al(acac)Cl* had the program's warning on its electronic state: unconfirmed nonmagnetic state.", "rev-vdW-DF2": 0.15, "r²SCAN+rVV10": 0.12, "optB88-vdW": 0.16, "RPBE": -0.71}, {"member": "IrAl(110)", "rev-vdW-DF2": 0.53, "r²SCAN+rVV10": 0.57, "optB88-vdW": 0.51, "RPBE": -0.4}, {"member": "NiAl(100)", "rev-vdW-DF2": 0.44, "r²SCAN+rVV10": 0.58, "optB88-vdW": 0.57, "RPBE": 0.53}, {"member": "NiAl(110)", "rev-vdW-DF2": 0.64, "r²SCAN+rVV10": 0.55, "optB88-vdW": 0.74, "RPBE": 0.58}, {"member": "Ni₂Al₃(10-11)", "rev-vdW-DF2": 0.22, "r²SCAN+rVV10": 0.39, "optB88-vdW": 0.24, "RPBE": 0.35}, {"member": "RhAl(110)", "rev-vdW-DF2": 0.22, "r²SCAN+rVV10": 0.21, "optB88-vdW": 0.22, "RPBE": -0.68}, {"member": "RuAl(100)", "rev-vdW-DF2": 0.56, "r²SCAN+rVV10": 1.01, "optB88-vdW": 0.52, "RPBE": 0.56}, {"member": "RuAl(110)", "rev-vdW-DF2": 0.51, "r²SCAN+rVV10": 0.64, "optB88-vdW": 0.42, "RPBE": -0.49}, {"member": "η₂-CuAl(001)", "rev-vdW-DF2": 0.55, "r²SCAN+rVV10": 0.77, "optB88-vdW": 0.53, "RPBE": 0.64}, {"member": "θ-CuAl₂(001)", "note": "Al(acac)Cl* moves an atom of the slab by 0.79 Å, so it doesn't simply lie on the face as that was cut. Al(acac)* moves an atom of the slab by 0.81 Å, so it doesn't simply lie on the face as that was cut.", "rev-vdW-DF2": 0.75, "r²SCAN+rVV10": 0.93, "optB88-vdW": 0.75, "RPBE": 0.84}, {"member": "θ-CuAl₂(101)", "rev-vdW-DF2": 0.63, "r²SCAN+rVV10": 0.52, "optB88-vdW": 0.75, "RPBE": 0.46}], "agreement": {"margin": 0.05, "all methods but RPBE": {"on_each_member's_sign": {"agree": 12, "disagree": 0}, "on_each_pair's_order": {"agree": 39, "disagree": 11, "too_close_to_tell": 16}}, "all methods": {"on_each_member's_sign": {"agree": 7, "disagree": 5}, "on_each_pair's_order": {"agree": 34, "disagree": 17, "too_close_to_tell": 15}}, "r²SCAN+rVV10 against rev-vdW-DF2": {"on_each_member's_sign": {"agree": 12, "disagree": 0}, "on_each_pair's_order": {"agree": 44, "disagree": 8, "too_close_to_tell": 14}, "mean_difference": 0.0925, "mean_absolute_difference_as_percent_of_the_mean_size": 29.7, "mean_absolute_difference_in_changes_between_members_as_percent_of_their_mean_size": 73.9}, "optB88-vdW against rev-vdW-DF2": {"on_each_member's_sign": {"agree": 12, "disagree": 0}, "on_each_pair's_order": {"agree": 50, "disagree": 2, "too_close_to_tell": 14}, "mean_difference": 0.02, "mean_absolute_difference_as_percent_of_the_mean_size": 10.8, "mean_absolute_difference_in_changes_between_members_as_percent_of_their_mean_size": 31.5}, "RPBE against rev-vdW-DF2": {"on_each_member's_sign": {"agree": 7, "disagree": 5}, "on_each_pair's_order": {"agree": 42, "disagree": 11, "too_close_to_tell": 13}, "mean_difference": -0.315, "mean_absolute_difference_as_percent_of_the_mean_size": 85.6, "mean_absolute_difference_in_changes_between_members_as_percent_of_their_mean_size": 214.6}}}, {"quantity": "the barrier, as the rise from the reactants to the highest of them, the top and the products, in eV", "methods_and_checks": ["Plane-wave PAW DFT. rev-vdW-DF2 made the structures and vibrations, from starts that learned potentials proposed, and r²SCAN+rVV10, optB88-vdW and RPBE are single points on those structures. optB88-vdW is close kin to rev-vdW-DF2, so their agreement shows little, and RPBE has no dispersion, so it binds large fragments too weakly. A star marks what is adsorbed. Each fragment is alone in its cell on a clean face, where a film that grows is crowded and rough. Energies are electronic, with no zero-point energy unless they say so. Against 15 barriers of small molecules on Ru, Rh, Ir and NiAl, derived from measurements (three are those of functionals that match molecular beams, one of them RPBE), the mean absolute error was 0.41 eV (46% of the mean size) in rev-vdW-DF2, 0.50 (55%) in r²SCAN+rVV10, 0.35 (39%) in optB88-vdW and 0.16 (18%) in RPBE. On average rev-vdW-DF2 put the 7 from the gas 0.56 eV (77%) too low, the 5 splittings on the surface 0.29 eV (31%) too low and the 3 recombinations 0.28 eV (22%) too high. In rev-vdW-DF2, 29 differences between them of over 0.2 eV (0.87 on average) were 58% off, and 86% had the right sign. So rev-vdW-DF2 missed our pass mark (0.2 eV and 25%, with differences under 50% off and 85% right in sign). RPBE met it. Trends between faces are barely tested. No measured case had a halogen, a precursor or a large ligand, or was on Mo or a silicide. In all 26 whole reactions that were checked against tabulated enthalpies (of metal halides, carbonyls and RuO₄), all four methods put the way from the gaseous precursor to the film too far uphill, by a mean 1.6 to 1.9 eV a molecule (47% to 57% of the mean size). Their spread doesn't show this error, and how it's shared among the steps is unknown."], "members": [{"member": "Al₃Sc(111)", "rev-vdW-DF2": 0.35, "r²SCAN+rVV10": 0.45, "optB88-vdW": 0.35, "RPBE": 0.14}, {"member": "CoAl(110)", "note": "Al(acac)Cl* had the program's warning on its electronic state: unconfirmed nonmagnetic state.", "rev-vdW-DF2": 0.45, "r²SCAN+rVV10": 0.47, "optB88-vdW": 0.42, "RPBE": 0.0}, {"member": "IrAl(110)", "rev-vdW-DF2": 0.86, "r²SCAN+rVV10": 0.87, "optB88-vdW": 0.83, "RPBE": 0.0}, {"member": "NiAl(100)", "rev-vdW-DF2": 0.58, "r²SCAN+rVV10": 0.78, "optB88-vdW": 0.67, "RPBE": 0.8}, {"member": "NiAl(110)", "rev-vdW-DF2": 0.64, "r²SCAN+rVV10": 0.56, "optB88-vdW": 0.74, "RPBE": 0.58}, {"member": "Ni₂Al₃(10-11)", "note": "On a rigid slab the saddle has no imaginary mode, so its lowest one is left out of the rates.", "rev-vdW-DF2": 0.61, "r²SCAN+rVV10": 0.67, "optB88-vdW": 0.66, "RPBE": 0.81}, {"member": "RhAl(110)", "rev-vdW-DF2": 0.49, "r²SCAN+rVV10": 0.52, "optB88-vdW": 0.47, "RPBE": 0.0}, {"member": "RuAl(100)", "note": "On a rigid slab the saddle has no imaginary mode, so its lowest one is left out of the rates.", "rev-vdW-DF2": 0.75, "r²SCAN+rVV10": 1.16, "optB88-vdW": 0.72, "RPBE": 0.87}, {"member": "RuAl(110)", "rev-vdW-DF2": 0.53, "r²SCAN+rVV10": 0.65, "optB88-vdW": 0.42, "RPBE": 0.0}, {"member": "η₂-CuAl(001)", "rev-vdW-DF2": 0.63, "r²SCAN+rVV10": 0.89, "optB88-vdW": 0.62, "RPBE": 0.86}, {"member": "θ-CuAl₂(001)", "note": "Al(acac)Cl* moves an atom of the slab by 0.79 Å, so it doesn't simply lie on the face as that was cut. Al(acac)* moves an atom of the slab by 0.81 Å, so it doesn't simply lie on the face as that was cut.", "rev-vdW-DF2": 0.89, "r²SCAN+rVV10": 0.96, "optB88-vdW": 1.0, "RPBE": 0.91}, {"member": "θ-CuAl₂(101)", "rev-vdW-DF2": 0.63, "r²SCAN+rVV10": 0.52, "optB88-vdW": 0.75, "RPBE": 0.46}], "agreement": {"margin": 0.05, "all methods but RPBE": {"on_each_member's_sign": {"agree": 12, "disagree": 0}, "on_each_pair's_order": {"agree": 38, "disagree": 10, "too_close_to_tell": 18}}, "all methods": {"on_each_member's_sign": {"agree": 8, "disagree": 0, "too_close_to_tell": 4}, "on_each_pair's_order": {"agree": 26, "disagree": 19, "too_close_to_tell": 21}}, "r²SCAN+rVV10 against rev-vdW-DF2": {"on_each_member's_sign": {"agree": 12, "disagree": 0}, "on_each_pair's_order": {"agree": 42, "disagree": 5, "too_close_to_tell": 19}, "mean_difference": 0.0908, "mean_absolute_difference_as_percent_of_the_mean_size": 19.8, "mean_absolute_difference_in_changes_between_members_as_percent_of_their_mean_size": 89.0}, "optB88-vdW against rev-vdW-DF2": {"on_each_member's_sign": {"agree": 12, "disagree": 0}, "on_each_pair's_order": {"agree": 49, "disagree": 0, "too_close_to_tell": 17}, "mean_difference": 0.02, "mean_absolute_difference_as_percent_of_the_mean_size": 9.4, "mean_absolute_difference_in_changes_between_members_as_percent_of_their_mean_size": 45.4}, "RPBE against rev-vdW-DF2": {"on_each_member's_sign": {"agree": 8, "disagree": 0, "too_close_to_tell": 4}, "on_each_pair's_order": {"agree": 35, "disagree": 11, "too_close_to_tell": 20}, "mean_difference": -0.165, "mean_absolute_difference_as_percent_of_the_mean_size": 48.0, "mean_absolute_difference_in_changes_between_members_as_percent_of_their_mean_size": 223.7}}}]}